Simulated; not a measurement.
{"formula": "Ba2Pt6InGa", "space_group": "R-3m", "property": "relaxed structure and formation energy", "method": {"name": "r²SCAN", "program": "our DFT code", "known_error": "On alloys and other crystals with few anions or none in our tests, it missed measured formation enthalpies by 0.05 eV per atom and volumes by 1.5% on average. Its competing phases and elements may have used any of our builds. Put on one zero, their energies agreed within 0.13 meV per atom in nine of ten, but about one magnetic run in fifty ended in another state."}, "notes": ["A learned potential took the relaxation's first steps, and DFT finished it. No distortion of lower symmetry was looked for, except any that an order of spins or orbitals brings, so the crystal may be unstable against one.", "The values with spin–orbit coupling rest on a further run, with no atom moved. All the others leave it out. In our tests on six compounds, our DFT code and VASP differed by 0.01 eV per atom on average in the coupling's effect on the formation energy.", "The hull is built from a list of measured and predicted phases of these elements, in the same method. Most of those were relaxed by a learned potential and then loosely by DFT, which in a few left the potential's cell as it was.", "In our tests the cohesive energies of 22 transition metals missed by 0.4 eV per atom on average, and a compound carries its elements' errors in proportion.", "The states at the Fermi level are averaged over about 0.1 eV.", "The formation energy is relative to bcc Ba, fcc Pt, tetragonal In and α-Ga.", "Our list of phases has no other structure of this formula, so none was compared."], "structure": {"cell": {"a": 6.827, "c": 17.171}, "sites": [["Ba", "6c", 0, 0, 0.2921], ["Pt", "18h", 0.1325, 0.8675, 0.1265], ["In", "3a", 0, 0, 0], ["Ga", "3b", 0, 0, 0.5]], "relaxed_in": "r²SCAN", "before_relaxation": {"source": "a calculated one from the Alexandria database", "space_group": "C2/m", "cell": {"a": 11.951, "b": 6.891, "c": 7.06, "beta": 125.08}, "sites": [["Ba", "4i", 0.2922, 0, 0.8771], ["Pt", "4i", 0.2595, 0, 0.3838], ["Pt", "8j", 0.0591, 0.1983, 0.3786], ["In", "2a", 0, 0, 0], ["Ga", "2d", 0, 0.5, 0.5]]}}, "values": {"formation_energy_eV_per_atom": -0.735, "energy_above_hull_meV_per_atom": 73, "cohesive_energy_eV_per_atom": 5.07, "band_gap_eV": 0.0, "states_at_fermi_level_per_eV_per_atom": 0.2, "unenhanced_sommerfeld_coefficient_mJ_per_K2_per_mol_of_atoms": 0.47, "density_g_per_cm3": 11.71, "volume_Å3_per_atom": 23.1, "magnetic_order": "none", "formation_energy_with_spin_orbit_eV_per_atom": -0.698, "band_gap_with_spin_orbit_eV": 0.0, "states_at_fermi_level_with_spin_orbit_per_eV_per_atom": 0.17, "dimensions_of_bonding": 3, "is_polar": false, "nearest_neighbours_Å": {"Pt–Ga": 2.47, "Pt–In": 2.68, "Ba–Pt": 3.25}, "neighbours": {"Ba": "12 Pt (3 at 3.25, 3 at 3.73 and 6 at 3.74 Å), 1 Ga at 3.57 Å, 3 In at 4.00 Å and 3 Ba at 4.19 Å", "Pt": "1 Ga at 2.47 Å, 1 In at 2.68 Å, 4 Pt (2 at 2.71 and 2 at 2.75 Å) and 4 Ba (1 at 3.25, 1 at 3.73 and 2 at 3.74 Å)", "In": "6 Pt at 2.68 Å and 6 Ba at 4.00 Å [icosahedron]", "Ga": "6 Pt at 2.47 Å and 2 Ba at 3.57 Å"}, "lowest_mixture_of_other_formulas": [{"formula": "BaPt2", "space_group": "Fd-3m", "share_of_atoms": 0.4, "formation_energy_eV_per_atom": -0.863, "structure_is_from": "the Materials Project"}, {"formula": "Ba3Pt11Ga4", "space_group": "C2/m", "share_of_atoms": 0.3, "formation_energy_eV_per_atom": -0.824, "structure_is_from": "our own calculations"}, {"formula": "PtIn", "space_group": "P6_3/mmc", "share_of_atoms": 0.2, "formation_energy_eV_per_atom": -0.626, "structure_is_from": "OQMD"}, {"formula": "BaPt3Ga2", "space_group": "P6/mmm", "share_of_atoms": 0.1, "formation_energy_eV_per_atom": -0.895, "structure_is_from": "OQMD"}], "energy_above_that_mixture_meV_per_atom": 73}, "notes_on_the_results": {"notes": ["The crystal's relaxation began in space group C2/m with 10 atoms in the primitive cell, and ended within 0.03 Å of the higher symmetry of space group R-3m.", "No lower state came from starting with parallel spins.", "It has no gap, as the valence and conduction bands overlap, by at least 0.44 eV.", "With spin–orbit coupling it has no gap, as the valence and conduction bands overlap by at least 0.25 eV. Without it there is none, as they overlap by at least 0.44 eV. The two overlaps come from different k-points, so a change in them needn't all be the coupling's."]}, "run_times": {"relaxation_and_ground_state": ["The learned potential PET-MAD, first guess at the structure, which DFT may not use (10 atoms): 13 s on 4 vCPUs (AMD EPYC).", "Our DFT code, r²SCAN single point, 2 runs (10 atoms): 18 s (5×5×5 k-mesh, light settings) and 23 s (48 k-points, spin-polarised) on 4 vCPUs (Intel Xeon).", "Our DFT code, r²SCAN single point, 2 runs (10 atoms, 5×5×5 k-mesh, spin-polarised, light settings): 6 to 14 s each on 16 vCPUs.", "Our DFT code, r²SCAN relaxation, 2 runs (10 atoms): 36 s (180 k-points, 7 steps) and 44 s (384 k-points, 5 steps) on 16 vCPUs (Intel Xeon).", "Our DFT code, r²SCAN single point with band energies, 2 runs (10 atoms, 192 k-points): 6 s (bands at 31 k-points) and 49 s (bands at 282 k-points) on 16 vCPUs.", "Our DFT code, r²SCAN single point with band energies (10 atoms, 192 k-points, bands at 11 k-points): 42 s on 4 vCPUs (Intel Xeon).", "Our DFT code, r²SCAN single point with density of states (10 atoms, 75 k-points, 600-point k-mesh for the density of states): 18 s on 16 vCPUs (Intel Xeon).", "Our DFT code, r²SCAN+SOC single point with density of states (10 atoms, 75 k-points, 600-point k-mesh for the density of states): 71 s on 16 vCPUs (Intel Xeon).", "Our DFT code, r²SCAN+SOC single point with band energies (10 atoms, 75 k-points, bands at 12 k-points): 9 s on 16 vCPUs (AMD EPYC).", "Together these used 74 vCPU-minutes."]}}